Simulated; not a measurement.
{"formula": "GaW4S8", "space_group": "F-43m", "property": "magnetic moments under pressure", "method": {"name": "r²SCAN, from cells of slightly less and more volume with the shape and atoms relaxed, at 0 K", "program": "dft", "known_error": "In our tests of r²SCAN on three strongly magnetic metals, the net moment's fall with pressure was within 12% of the measured one in two of them, but three times too small in YFe₂, and in 29 crystals whose d ln m/d ln V was 1 or more, another meta-GGA found no magnetic order in half, and typically differed by a factor of two in the rest."}, "notes": ["The values leave out spin–orbit coupling."], "caution": "Some of these results are doubtful; see the notes after them.", "values": {"log_moment_slope_with_log_volume": 0.19, "hydrostatic_bulk_modulus_GPa": 108}, "structure": {"cell": {"a": 9.762}, "sites": [["Ga", "4a", 0, 0, 0], ["W", "16e", 0.3981, 0.3981, 0.3981], ["S", "16e", 0.1355, 0.1355, 0.1355], ["S", "16e", 0.6344, 0.6344, 0.6344]], "relaxed_in": "r²SCAN", "starting_structure": "a guess, made by putting other elements into another crystal's structure, and relaxing or resizing it with learned potentials"}, "ground_state": {"method": "r²SCAN", "program": "dft", "energy_above_hull_meV_per_atom": 76, "magnetic_order": "ferromagnetic"}, "notes_on_the_results": {"notes": ["With 2% less and more volume (steps of 0.02 in ln V), and the shape and atoms relaxed, in the same magnetic order, the pressure changes by +2.27 and −2.05 GPa, which is a bulk modulus of 108 GPa.", "The integral of the spin density's size, which is 0.09 μB per atom, changes by −0.38% when squeezed and by +0.38% when stretched, so d ln m/d ln V is 0.19. The net moment doesn't change.", "Its elastic constants didn't settle whether the structure is mechanically stable, and these results are for it with its symmetry kept.", "The remaining notes are on the crystal's structure and ground state.", "DFT often gives a metal weak moments that the real one lacks, so this one's may not be real.", "The ground state's Fermi level lies about 0.1 eV below a gap of about 1.2 eV, with 1 hole between them for every 13 atoms."]}, "run_times": {"this_property": ["r²SCAN relaxation in a fixed cell, 3 runs (13 atoms, 7×7×7 k-mesh, spin-polarised): from 20 s (2 steps) to 28 s (4 steps) on 16 vCPUs (Intel Xeon), summing to 76 s."]}}